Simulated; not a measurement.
{"formula": "CdZn3O4", "space_group": "Pmn2_1", "property": "point defect", "of": {"defect": "Zn on Cd's site"}, "method": {"name": "HSE06 supercell at one k-point, with the atoms held where r²SCAN left them after a search in PBEsol, and corrected for its size", "program": "VASP 6.6.1, with our DFT code for the band gap and the permittivities, and pydefect 0.10.1 for the correction"}, "notes": ["Charges from +2 to −2 were calculated, in a supercell of 64 atoms whose images lie 10.3 Å apart. There, at one mean-value k-point, away from Γ, VASP relaxed 17 defect structures with PBEsol, and then, with r²SCAN, the best at each charge that the defect held. A relaxation stops, often at its first step in the second functional, once it is predicted to gain under 4 meV more in the first or 8 meV in the second, and that gain is counted. One that runs out of steps may have up to 50 meV left. The size correction (after Kumagai and Oba) uses a static permittivity of 9.7 to 10.6 by axis.", "VASP then ran HSE06 on one of the defect's structures and on the perfect cell, with the atoms held. Those are the states that were stable in r²SCAN or might become so, and the hybrid hasn't tested any other charge. The valence-band top is the perfect cell's highest level, moved by r²SCAN's step from its k-point to the true top, and the gap of 2.0 eV is HSE06's by our DFT code.", "An electron that might trap itself beside it wasn't sought. Only the nearest neighbours are listed, so longer bonds may be left out.", "The remaining notes are on the crystal's structure and ground state.", "The gap of an oxide of Zn, Cd, In or tetravalent Sn in r²SCAN is often half the real one."], "caution": "The crystal's structure or ground state is in some doubt; see the notes after the results.", "structure": {"cell": {"a": 6.657, "b": 5.757, "c": 5.338}, "sites": [["Cd", "2a", 0, 0.1637, 0], ["Zn", "2a", 0, 0.8226, 0.4986], ["Zn", "4b", 0.2486, 0.3361, 0.5005], ["O", "2a", 0, 0.1585, 0.583], ["O", "2a", 0, 0.8025, 0.129], ["O", "4b", 0.2325, 0.6545, 0.6319]], "relaxed_in": "r²SCAN", "starting_structure": "a calculated one from the Alexandria database"}, "values": {"host_band_gap_eV": 1.99, "stable_charges": [0], "transition_levels": []}, "ground_state": {"method": "r²SCAN", "program": "our DFT code", "energy_above_hull_meV_per_atom": 25, "magnetic_order": "none"}, "notes_on_the_results": {"notes": ["The defect is neutral at every Fermi level, with no level found in the gap. No positive state was found to be stable in the gap. No negative state was found to be stable in the gap.", "Counting from the valence-band top, the study from r²SCAN's energies, in the same gap, has no level in the gap.", "At a charge of 0, it has 4 O at 2.00 to 2.03 Å, where Cd had 4 O at 2.18 to 2.23 Å.", "The remaining notes are on the crystal's structure and ground state.", "Learned potentials relaxed some other structures of this formula and put them higher, and DFT didn't calculate them, so one may still be lower."], "on_the_method": {"known_error": "This sort of defect wasn't checked systematically, but donors' levels deeper than 0.1 eV were 0.3 eV from measured ones on average, and anion vacancies' 0.5 eV."}}, "run_times": {"this_property": ["Our DFT code, r²SCAN single point (16 atoms, 48 k-points): 13 s on 4 vCPUs (Intel Xeon).", "Our DFT code, HSE06 single point (16 atoms, 90 k-points): 2.0 min on 16 vCPUs (Intel Xeon).", "Our DFT code, r²SCAN single point with band energies (16 atoms, 108 k-points, bands at 4 k-points): 26 s on 4 vCPUs (Intel Xeon).", "Our DFT code, r²SCAN DFPT Γ-point phonons, permittivity and Born charges with their ground state (16 atoms, 200 k-points, 990-point k-mesh for the density and further k-points of its own for the field's response): 4.9 min on 16 vCPUs (AMD EPYC).", "pydefect, finite-size charge corrections, 14 runs: 2 to 3 s each on 4 vCPUs (AMD EPYC), summing to 32 s.", "Its runs, timed or not, include those on the perfect crystal, and the semilocal search for the defect's structures."]}}